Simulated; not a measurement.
{"formula": "PdPtAgSb", "space_group": "F-43m", "property": "relaxed structure and formation energy", "method": {"name": "r²SCAN", "program": "our DFT code", "known_error": "On compounds other than oxides and halides in our tests, it missed measured formation enthalpies by 0.06 eV per atom and volumes by 1.6% on average. Its competing phases and elements may have used any of our builds. Put on one zero, their energies agreed within 0.13 meV per atom in nine of ten, but about one magnetic run in fifty ended in another state."}, "notes": ["A learned potential took the relaxation's first steps, and DFT finished it. No distortion of lower symmetry was looked for, except any that an order of spins or orbitals brings, so the crystal may be unstable against one.", "The values with spin–orbit coupling rest on a further run, with no atom moved. All the others leave it out. In our tests on six compounds, our DFT code and VASP differed by 0.01 eV per atom on average in the coupling's effect on the formation energy.", "The hull is built from a list of measured and predicted phases of these elements, in the same method. Most of those were relaxed by a learned potential and then loosely by DFT, which in a few left the potential's cell as it was.", "In our tests the cohesive energies of 22 transition metals missed by 0.4 eV per atom on average, and a compound carries its elements' errors in proportion.", "The states at the Fermi level are averaged over about 0.1 eV.", "The formation energy is relative to fcc Pd (ferromagnetic in r²SCAN, unlike the real metal; the moments lower that metal by about 10 meV per Pd atom), fcc Pt, fcc Ag and rhombohedral Sb.", "Our list of phases has no other structure of this formula, so none was compared."], "structure": {"cell": {"a": 6.511}, "sites": [["Pd", "4a", 0, 0, 0], ["Pt", "4b", 0.5, 0.5, 0.5], ["Ag", "4c", 0.25, 0.25, 0.25], ["Sb", "4d", 0.75, 0.75, 0.75]], "relaxed_in": "r²SCAN", "before_relaxation": {"source": "a calculated one from the Alexandria database", "space_group": "F-43m", "cell": {"a": 6.561}, "sites": [["Pd", "4a", 0, 0, 0], ["Pt", "4b", 0.5, 0.5, 0.5], ["Ag", "4c", 0.25, 0.25, 0.25], ["Sb", "4d", 0.75, 0.75, 0.75]]}}, "values": {"formation_energy_eV_per_atom": -0.217, "energy_above_hull_meV_per_atom": 93, "cohesive_energy_eV_per_atom": 4.02, "band_gap_eV": 0.0, "states_at_fermi_level_per_eV_per_atom": 0.35, "unenhanced_sommerfeld_coefficient_mJ_per_K2_per_mol_of_atoms": 0.82, "density_g_per_cm3": 12.78, "volume_Å3_per_atom": 17.26, "magnetic_order": "none", "formation_energy_with_spin_orbit_eV_per_atom": -0.189, "band_gap_with_spin_orbit_eV": 0.0, "states_at_fermi_level_with_spin_orbit_per_eV_per_atom": 0.36, "dimensions_of_bonding": 3, "is_polar": false, "nearest_neighbours_Å": {"Pd–Ag": 2.82, "Pd–Sb": 2.82, "Pt–Ag": 2.82}, "neighbours": {"Pd": "4 Ag at 2.82 Å, 4 Sb at 2.82 Å and 6 Pt at 3.26 Å", "Pt": "4 Ag at 2.82 Å, 4 Sb at 2.82 Å and 6 Pd at 3.26 Å", "Ag": "4 Pd at 2.82 Å, 4 Pt at 2.82 Å and 6 Sb at 3.26 Å", "Sb": "4 Pd at 2.82 Å, 4 Pt at 2.82 Å and 6 Ag at 3.26 Å"}, "lowest_mixture_of_other_formulas": [{"formula": "Pd8Sb3", "space_group": "R-3c", "share_of_atoms": 0.344, "formation_energy_eV_per_atom": -0.45, "structure_is_from": "the Materials Project"}, {"formula": "Pt3Sb2", "space_group": "R32", "share_of_atoms": 0.34, "formation_energy_eV_per_atom": -0.387, "structure_is_from": "our own calculations"}, {"formula": "PtAg7", "space_group": "Fm-3m", "share_of_atoms": 0.286, "formation_energy_eV_per_atom": -0.026, "structure_is_from": "Alexandria"}, {"formula": "PtSb2", "space_group": "Pa-3", "share_of_atoms": 0.03, "formation_energy_eV_per_atom": -0.53, "structure_is_from": "the Materials Project"}], "energy_above_that_mixture_meV_per_atom": 93}, "notes_on_the_results": {"notes": ["No lower state came from starting with parallel or opposed spins."]}, "run_times": {"relaxation_and_ground_state": ["The learned potential PET-MAD, first guess at the structure, which DFT may not use (4 atoms): 11 s on 4 vCPUs (AMD EPYC).", "Our DFT code, r²SCAN single point, 7 runs: from 4 s (4 atoms, 8×8×8 k-mesh, light settings) to 18 s (8 atoms, 256 k-points, spin-polarised, light settings) on 4 vCPUs (AMD EPYC), summing to 62 s.", "Our DFT code, r²SCAN relaxation, 2 runs (4 atoms, 4 steps): 7 s (8×8×8 k-mesh) and 17 s (15×15×15 k-mesh) on 4 vCPUs (AMD EPYC).", "Our DFT code, r²SCAN single point with band energies (4 atoms, 9×9×9 k-mesh, bands at 108 k-points): 9 s on 4 vCPUs (AMD EPYC).", "Our DFT code, r²SCAN single point with density of states (4 atoms, 2,000 k-points): 10 s on 4 vCPUs (AMD EPYC).", "Our DFT code, r²SCAN+SOC single point with density of states (4 atoms, 2,000 k-points): 15 s on 16 vCPUs (AMD EPYC).", "Together these used 12 vCPU-minutes."]}}